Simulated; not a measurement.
{"formula": "Li2Mn2OF6", "space_group": "P-1", "property": "effective masses", "method": {"name": "r²SCAN+U without spin–orbit coupling or phonons, as the bare bands' conductivity masses, averaged over each edge's carriers at 300 K", "program": "The DFT code and BoltzTraP2 26.3.1"}, "notes": ["A carrier's mass is the harmonic mean over directions.", "The distance to the next band is the least at one k-point, among the states within 0.1 eV of the edge.", "A density-of-states mass is that of one band with both spins which would hold as many carriers.", "The moments are held in their order, which a real crystal may have lost at 300 K. Another order, even of nearly the same energy, can halve or double a heavy mass.", "Values are capped at 50 mₑ. A heavier mass is only rough, and the interpolation's noise can make it far too light.", "These masses can depend strongly on the U, and with the same U two codes differed by a quarter in one of our tests. Real carriers in such a crystal may hop as small polarons, which are left out.", "Coordinates of k are in the reciprocal axes of the conventional cell.", "The remaining notes are on the crystal's structure and ground state.", "In our tests on five chlorides and bromides, the gap in r²SCAN with a U was up to 1.5 eV too narrow. We have tested no fluoride, whose gap may be several eV too narrow.", "r²SCAN+U can choose the wrong magnetic order, or give one to a crystal that really has none."], "caution": "Some of these results are doubtful; see the notes after them.", "structure": {"cell": {"a": 5.554, "b": 6.911, "c": 7.248, "alpha": 62.91, "beta": 71.89, "gamma": 79.35}, "sites": [["Li", "2i", 0.1865, 0.1082, 0.2894], ["Li", "2i", 0.2913, 0.6314, 0.5799], ["Mn", "2i", 0.1611, 0.0836, 0.7795], ["Mn", "2i", 0.2777, 0.6369, 0.093], ["O", "2i", 0.0002, 0.8192, 0.998], ["F", "2i", 0.0788, 0.3977, 0.259], ["F", "2i", 0.1875, 0.783, 0.3099], ["F", "2i", 0.2147, 0.9637, 0.5784], ["F", "2i", 0.3396, 0.3316, 0.5934], ["F", "2i", 0.4265, 0.5269, 0.8362], ["F", "2i", 0.4798, 0.8775, 0.8903]], "relaxed_in": "r²SCAN+U (U = 1.7 eV on Mn)", "starting_structure": "a calculated one from the Materials Project"}, "values": {"electron_mass_mₑ": 36, "electron_masses_by_direction_mₑ": {"at 10° from the normal to the bc plane": 19, "at 15° from [01−1]": 48, "at 18° from b": "over 50"}, "electron_density_of_states_mass_mₑ": 13, "effective_density_of_conduction_states_at_300_K_per_cm3": 1.2e+21, "conduction_bottom_at": "near k = (0.5, −0.23, 0.06)", "distance_to_the_next_conduction_band_of_its_spin_eV": 0.26, "distance_to_the_conduction_bottom_of_the_other_spin_eV": 2.05, "hole_mass_mₑ": 13, "hole_masses_by_direction_mₑ": {"at 20° from [1−10]": 6.0, "at 8° from [110]": 18, "at 4° from the normal to the ab plane": "over 50"}, "hole_density_of_states_mass_mₑ": 8.4, "effective_density_of_valence_states_at_300_K_per_cm3": 6.1e+20, "valence_top_at": "near k = (−0.03, 0.42, 0.19)", "distance_to_the_next_valence_band_of_its_spin_eV": 0.05, "distance_to_the_valence_top_of_the_other_spin_eV": 1.61}, "ground_state": {"method": "r²SCAN+U", "program": "dft", "energy_above_hull_meV_per_atom": 23, "magnetic_order": "ferromagnetic", "kind_of_order_is_decided_in_this_method": false}, "notes_on_the_results": {"notes": ["Electrons, whose edge lies at a point near k = (0.5, −0.23, 0.06): 18.9 mₑ at 10° from the normal to the bc plane, 47.5 at 15° from [01−1] and 110 at 18° from b, with a harmonic mean of 36.1. Their density-of-states mass, that of one band with both spins which would hold as many carriers as all their valleys do, is 12.9 mₑ. At the edge's own wavevector, the next band of its spin lies 0.35 eV higher. Among the states within 0.1 eV of the edge, that vertical distance falls to about 0.26 eV. The other spin's edge lies about 2.05 eV higher.", "Holes, whose edge lies at a point near k = (−0.03, 0.42, 0.19): 5.98 mₑ at 20° from [1−10], 18.3 at 8° from [110] and 120 at 4° from the normal to the ab plane, with a harmonic mean of 13.0. Their density-of-states mass, that of one band with both spins which would hold as many carriers as all their valleys do, is 8.40 mₑ. At the edge's own wavevector, the next band of its spin lies 0.19 eV lower. Among the states within 0.1 eV of the edge, that vertical distance falls to about 0.05 eV. The other spin's edge lies about 1.61 eV lower.", "The gap of these bands, 1.80 eV, is well under HSE06's, 3.52, but HSE06 can overstate the gaps of such compounds, so either may be the nearer.", "The remaining notes are on the crystal's structure and ground state.", "Learned potentials relaxed some other structures of this formula and put them higher, and DFT didn't calculate them, so one may still be lower.", "The magnetic order is undecided, since the lowest states are too close to rank with confidence."], "on_the_method": {"known_error": "We have no test on magnets or on bands as narrow as its electrons' and holes', whose masses depend strongly on the functional and the U, and whose real carriers often hop as small polarons."}}, "run_times": {"this_property": ["r²SCAN+U single point with band energies, 5 runs (22 atoms, 256 k-points, spin-polarised): from 54 s (bands at 2 k-points) to 1.9 min (bands at 312 k-points) on 16 vCPUs (Intel Xeon), summing to 7.2 min.", "BoltzTraP2, band interpolation and Boltzmann transport (22 atoms, 6 bands, 394 irreducible k-points): 6 s on 4 vCPUs (AMD EPYC).", "Together these used 1.9 vCPU-hours."]}}